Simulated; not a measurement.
{"formula": "YGa3(BO3)4", "space_group": "R32", "property": "second-order optical susceptibility", "method": {"name": "r²SCAN perturbation theory to third order, for the electrons at low frequency with the ions held", "program": "The DFT code, with our own scripts for the figures over directions", "known_error": "In our tests on 17 crystals with gaps over 1.5 eV in r²SCAN, a main entry was typically 15% from the one measured with infrared light and at worst 3 times it, in NaNO₂, and small entries were far rougher."}, "notes": ["The response has local fields but no excitons, and keeps r²SCAN's own gap, which is about 5.6 eV on its k-mesh, though a mesh can miss the band edges.", "d is half of χ⁽²⁾, in Voigt's notation with x along a and z along c. Symmetry, and Kleinman's at low frequency, gives the entries that aren't listed, and all change sign in the inverted crystal.", "A powder's d is Kurtz and Perry's root mean square over orientations, which ignores phase matching. The largest d is a size, without its sign.", "Miller's ratio is the powder's d over the cube of the mean linear susceptibility.", "The remaining notes are on the crystal's structure and ground state.", "The gap in r²SCAN is typically 20 to 30% too narrow, by our tests."], "structure": {"cell": {"a": 9.45, "c": 7.433}, "sites": [["Y", "3a", 0, 0, 0], ["Ga", "9d", 0.5511, 0, 0], ["B", "3b", 0, 0, 0.5], ["B", "9e", 0.4465, 0, 0.5], ["O", "9e", 0.5919, 0, 0.5], ["O", "9e", 0.8543, 0, 0.5], ["O", "18f", 0.0272, 0.2123, 0.1832]], "relaxed_in": "r²SCAN", "starting_structure": "a calculated one from the Materials Project"}, "values": {"powder_d_pm_per_V": 1.42, "largest_d_with_pump_and_harmonic_polarised_alike_pm_per_V": 2.05, "light_polarised_for_that_d": "along a", "d_pm_per_V": {"d11": 2.05}, "refractive_indices_for_light_polarised": {"across c": 1.851, "along c": 1.769}, "miller_ratio_pm_per_V": 0.113}, "ground_state": {"method": "r²SCAN", "program": "dft", "energy_above_hull_meV_per_atom": 5, "magnetic_order": "none"}, "run_times": {"this_property": ["r²SCAN DFPT Raman tensors and χ⁽²⁾ with their ground state (20 atoms, 3×3×3 k-mesh, further k-points of its own for the field's response): 57 s on 16 vCPUs (Intel Xeon)."]}}